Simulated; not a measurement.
{"formula": "CuSnIrS4", "space_group": "Imma", "property": "electric field gradients and quadrupole couplings", "method": {"name": "r²SCAN", "program": "dft", "known_error": "These runs use's own PAW data, which differ from the ground state's."}, "notes": ["The gradients are for atoms at rest. Vzz is the tensor's principal value of largest size. A coupling is the size of eQVzz/h, for the isotope's tabulated quadrupole moment Q (Stone, IAEA, INDC(NDS)-0833, 2021). A site's number counts its element's sites in the structure's order.", "Spin–orbit coupling is left out, which can move the gradients at and beside Sn and Ir. In our tests it moved some heavy elements' by next to nothing, and Bi's in Bi₂Se₃ by over half.", "The remaining notes are on the crystal's structure and ground state.", "r²SCAN puts Cu's and Ag's filled d levels too high, so such a compound's gap is typically 0.6 to 1.1 eV too narrow, and can close."], "structure": {"cell": {"a": 7.199, "b": 7.225, "c": 10.12}, "sites": [["Cu", "4e", 0, 0.25, 0.6223], ["Sn", "4c", 0.25, 0.25, 0.25], ["Ir", "4a", 0, 0, 0], ["S", "8h", 0, 0.0011, 0.7647], ["S", "8i", 0.2207, 0.25, 0.0003]], "relaxed_in": "r²SCAN", "starting_structure": "a calculated one from the Alexandria database"}, "values": {"sites": {"Cu": {"Vzz_1e21_V_per_m2": 0.75, "asymmetry": 0.38, "isotope": "63Cu", "quadrupole_coupling_size_MHz": 3.97, "highest_NQR_line_MHz": 2.03}, "Sn": {"Vzz_1e21_V_per_m2": -6.25, "asymmetry": 0.53}, "Ir": {"Vzz_1e21_V_per_m2": 7.57, "asymmetry": 0.67, "Vzz_axis": "along a", "isotope": "191Ir", "quadrupole_coupling_size_MHz": 149, "highest_NQR_line_MHz": 80.1}, "S1": {"Vzz_1e21_V_per_m2": 3.31, "asymmetry": 0.11, "isotope": "33S", "quadrupole_coupling_size_MHz": 5.56, "highest_NQR_line_MHz": 2.78}, "S2": {"Vzz_1e21_V_per_m2": -2.54, "asymmetry": 0.3, "isotope": "33S", "quadrupole_coupling_size_MHz": 4.27, "highest_NQR_line_MHz": 2.16}}}, "ground_state": {"method": "r²SCAN", "program": "dft", "energy_above_hull_meV_per_atom": 0, "magnetic_order": "none"}, "notes_on_the_results": {"notes": ["By Löwdin's projections in the DFT code, Ir's d orbitals hold 7.84 electrons, and dxy + dx²−y² − (dxz + dyz)/2 − dz² is −0.01, with z along the axis of Vzz. These counts move charge from anions to cations, so they compare only between sites with like neighbours, and to about 0.03 electron. A positive imbalance makes Vzz more positive, but uneven p orbitals, which aren't counted, often outweigh it.", "The gradient at Ir is less sure than the known error says."]}, "run_times": {"this_property": ["r²SCAN single point with electric field gradients (14 atoms, 144 k-points): 38 s on 4 vCPUs (Intel Xeon).", "r²SCAN single point (14 atoms, 144 k-points): 22 s on 4 vCPUs (AMD EPYC).", "Together these used 4.0 vCPU-minutes."]}}